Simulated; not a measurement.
{"formula": "Zr2ZnGa", "space_group": "P2_1/m", "property": "electric field gradients and quadrupole couplings", "method": {"name": "r²SCAN", "program": "dft", "known_error": "In our tests on 74 crystals, 83 quadrupole couplings of various elements lay typically 10% from the measured ones, and within 25% four times in five, though small ones can be far off."}, "notes": ["The gradients are for atoms at rest. Vzz is the tensor's principal value of largest size. A coupling is the size of eQVzz/h, for the isotope's tabulated quadrupole moment Q (Stone, IAEA, INDC(NDS)-0833, 2021). A site's number counts its element's sites in the structure's order."], "caution": "Some of these results are doubtful; see the notes after them.", "values": {"sites": {"Zr1": {"Vzz_1e21_V_per_m2": -5.47, "asymmetry": 0.35, "isotope": "91Zr", "quadrupole_coupling_size_MHz": 23.3, "highest_NQR_line_MHz": 6.82}, "Zr2": {"Vzz_1e21_V_per_m2": -4.52, "asymmetry": 0.68, "isotope": "91Zr", "quadrupole_coupling_size_MHz": 19.2, "highest_NQR_line_MHz": 5.37}, "Zn": {"Vzz_1e21_V_per_m2": 5.29, "asymmetry": 0.29, "isotope": "67Zn", "quadrupole_coupling_size_MHz": 15.6, "highest_NQR_line_MHz": 4.61}, "Ga": {"Vzz_1e21_V_per_m2": 4.24, "asymmetry": 0.35, "Vzz_axis": "along c", "isotope": "69Ga", "quadrupole_coupling_size_MHz": 17.5, "highest_NQR_line_MHz": 8.94}}}, "structure": {"cell": {"a": 5.619, "b": 4.075, "c": 6.981, "beta": 108.17}, "sites": [["Zr", "2e", 0.1824, 0.25, 0.4175], ["Zr", "2e", 0.1904, 0.25, 0.9255], ["Zn", "2e", 0.644, 0.25, 0.7835], ["Ga", "2e", 0.6457, 0.25, 0.2886]], "relaxed_in": "r²SCAN", "starting_structure": "a calculated one from the Alexandria database"}, "ground_state": {"method": "r²SCAN", "program": "dft", "energy_above_hull_meV_per_atom": 45, "magnetic_order": "none"}, "notes_on_the_results": {"notes": ["By Löwdin's projections, Ga's p orbital along the axis of Vzz holds 0.97 electrons, and the two across it 1.02 each on average. These counts move charge from anions to cations, so they compare only between sites with like neighbours, and to about 0.03 electron. In our tests an imbalance of under 0.2 electron followed the gradient poorly.", "At Zr1, Zr2 and Zn, a coarser mesh of k-points may change the gradient by up to a quarter, or by 0.04 × 10²¹ V/m² where it is small."]}, "run_times": {"this_property": ["r²SCAN single point with electric field gradients, 2 runs (8 atoms): 19 s (1,188 k-points) and 36 s (2,574 k-points) on 16 vCPUs (AMD EPYC).", "r²SCAN single point (8 atoms, 600 k-points): 13 s on 16 vCPUs (AMD EPYC).", "Together these used 18 vCPU-minutes."]}}